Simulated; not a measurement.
{"material": "Mo₀.₇₅W₀.₂₅Te₂ on MoSeTe", "family": "stacked monolayers of transition-metal dichalcogenides", "design": {"first": "MoSeTe", "second": "Mo0.75W0.25Te2"}, "what": "The band offsets of one monolayer on another. The barrier for an electron is the second sheet's conduction edge less the first's, and for a hole the first's valence edge less the second's. Where a sheet's two faces are of different elements, the one named last faces the other sheet. A polar sheet's free structure may be given either way up. No sheet's stability was tested. Structures are Cartesian, in Å.", "method": "Each free sheet is relaxed in r²SCAN+rVV10 within its structure type, after a rough relaxation in PBEsol. Its band edges against the vacuum are HSE06's, with r²SCAN's shift by spin–orbit coupling. A slightly strained common cell, relaxed in r²SCAN+rVV10, adds the dipole that joining makes. It stands for a twisted or incommensurate stack, on which the spacing and binding depend. The sheets' mixing of states and screening of each other are left out, as are excitons, and an alloy is one ordered cell. All is in VASP, without spin polarisation.", "check_against_measurements": {"summary": "Five measured barriers for electrons, all between dichalcogenides of Mo, W or Pt, were missed by 0.07 eV on average, and the difference between two that share a sheet by 0.13 eV, against 0.29 for predicting no change. Three are differences of excitons' energies that neglect their binding, so are probably too small (Baranowski 2017, Catanzaro 2023, Zhao 2024), one is converted from a valence offset (Li 2021, with Goryca 2019's gaps), and the only one from tunnelling spectra was missed by 0.26 eV (Zhang 2025). No polar sheet, no sheet of Zr, Hf or Pd, and no gap or binding energy was checked.", "properties": {"barrier for electrons": {"bar": "missed, with only five measured junctions and four independent changes, where it asks for six of each (their error in a change was 0.13 eV, against 0.29 for predicting none)", "least_change_taken_as_resolved": "0.3 eV"}}, "failed": {"barrier for holes": "an error in a change of 1.12 eV, against a bar of 0.35 and 1.07 for predicting no change, mostly through three doubtful measurements among nine"}}, "caution": "Some of these results are doubtful; see the notes after them.", "first": {"name": "MoSeTe", "formula": "MoTeSe", "structure_type": "trigonal prisms, like MoS₂", "edges_against_the_facing_vacuum_eV": {"r2SCAN": {"valence": -4.926, "conduction": -3.547}, "HSE06": {"valence": -5.104, "conduction": -3.388}, "HSE06_with_spin_orbit_shift": {"valence": -4.988, "conduction": -3.395}}, "edges_in_this_cell's_zone": ["K", "K"], "gap_eV": 1.592, "least_direct_gap_eV": 1.592, "vacuum_rise_from_far_to_facing_side_eV": -0.82, "before_relaxing": {"symbols": ["Se", "Mo", "Te"], "cell": [[3.3536, 0.0, 0.0], [-1.6768, 2.904303, 0.0], [0.0, 0.0, 17.613473]], "positions": [[-0.0, 1.936202, 7.0], [0.0, 0.0, 8.674731], [-0.0, 1.936202, 10.613473]]}, "relaxed": {"symbols": ["Se", "Mo", "Te"], "cell": [[3.423682, 0.0, 0.0], [-1.711841, 2.964995, 0.0], [0.0, 0.0, 17.458476]], "positions": [[-0.0, 1.976664, 7.0], [-0.0, 0.0, 8.606471], [-0.0, 1.976664, 10.458476]]}}, "second": {"name": "Mo0.75W0.25Te2", "formula": "Mo3WTe8", "structure_type": "trigonal prisms, with the metals ordered in a 2×2 cell", "edges_against_the_facing_vacuum_eV": {"r2SCAN": {"valence": -4.986, "conduction": -3.826}, "HSE06": {"valence": -5.167, "conduction": -3.675}, "HSE06_with_spin_orbit_shift": {"valence": -5.002, "conduction": -3.675}}, "edges_in_this_cell's_zone": ["K", "K"], "gap_eV": 1.328, "least_direct_gap_eV": 1.328, "vacuum_rise_from_far_to_facing_side_eV": 0.0, "before_relaxing": {"symbols": ["Te", "Mo", "Te", "Te", "Mo", "Te", "Te", "Mo", "Te", "Te", "W", "Te"], "cell": [[7.1788, 0.0, 0.0], [-3.5894, 6.217023, 0.0], [0.0, 0.0, 17.58497]], "positions": [[0.0, 2.072341, 7.0], [0.0, 0.0, 8.792485], [0.0, 2.072341, 10.58497], [-1.7947, 5.180853, 7.0], [-1.7947, 3.108512, 8.792485], [-1.7947, 5.180853, 10.58497], [3.5894, 2.072341, 7.0], [3.5894, 0.0, 8.792485], [3.5894, 2.072341, 10.58497], [1.7947, 5.180853, 7.0], [1.7947, 3.108512, 8.792485], [1.7947, 5.180853, 10.58497]]}, "relaxed": {"symbols": ["Te", "Mo", "Te", "Te", "Mo", "Te", "Te", "Mo", "Te", "Te", "W", "Te"], "cell": [[7.085791, 0.0, 0.0], [-3.542896, 6.136475, 0.0], [0.0, 0.0, 17.594649]], "positions": [[-0.000804, 2.045028, 7.001864], [-3.540286, 6.134969, 8.797324], [-0.000804, 2.045028, 10.592785], [-1.771448, 5.113729, 7.0], [-1.771448, 3.071251, 8.797324], [-1.771448, 5.113729, 10.594649], [3.543699, 2.045028, 7.001864], [-0.00261, 6.134969, 8.797324], [3.543699, 2.045028, 10.592785], [1.771448, 5.114657, 7.001864], [1.771448, 3.068238, 8.797324], [1.771448, 5.114657, 10.592785]]}}, "alignment": "type I, with both carriers lowest in Mo₀.₇₅W₀.₂₅Te₂", "barriers_from_first_into_second_eV": {"electron": -0.242, "hole": -0.023}, "stack": {"principal_strains": [[-0.0029, -0.0029], [0.0029, 0.0029]], "spacing_A": 3.915, "rigid_binding_meV_per_A2": 17.17, "rise_of_second_sheet_by_the_dipole_eV": 0.037, "before_relaxing": {"symbols": ["Se", "Mo", "Te", "Se", "Mo", "Te", "Se", "Mo", "Te", "Se", "Mo", "Te", "Se", "Mo", "Te", "Se", "Mo", "Te", "Se", "Mo", "Te", "Se", "Mo", "Te", "Se", "Mo", "Te", "Se", "Mo", "Te", "Se", "Mo", "Te", "Se", "Mo", "Te", "Se", "Mo", "Te", "Te", "Mo", "Te", "Te", "Mo", "Te", "Te", "Mo", "Te", "Te", "W", "Te", "Te", "Mo", "Te", "Te", "Mo", "Te", "Te", "Mo", "Te", "Te", "W", "Te", "Te", "Mo", "Te", "Te", "Mo", "Te", "Te", "Mo", "Te", "Te", "W", "Te"], "cell": [[12.308656, 0.0, 0.0], [-6.154327, 10.659609, 0.0], [0.0, 0.0, 24.635125]], "positions": [[-1.420228, 8.473022, 7.0], [-2.840458, 9.839639, 8.606471], [-1.420228, 8.473022, 10.458476], [1.893641, 7.653052, 7.0], [0.473411, 9.01967, 8.606471], [1.893641, 7.653052, 10.458476], [5.207509, 6.833083, 7.0], [3.78728, 8.1997, 8.606471], [5.207509, 6.833083, 10.458476], [8.521378, 6.013113, 7.0], [7.101148, 7.37973, 8.606471], [8.521378, 6.013113, 10.458476], [-0.473409, 5.193143, 7.0], [-1.893639, 6.55976, 8.606471], [-0.473409, 5.193143, 10.458476], [2.84046, 4.373173, 7.0], [1.42023, 5.73979, 8.606471], [2.84046, 4.373173, 10.458476], [6.154329, 3.553203, 7.0], [4.734099, 4.91982, 8.606471], [6.154329, 3.553203, 10.458476], [9.468198, 2.733233, 7.0], [8.047968, 4.09985, 8.606471], [9.468198, 2.733233, 10.458476], [0.47341, 1.913263, 7.0], [-0.946819, 3.27988, 8.606471], [0.47341, 1.913263, 10.458476], [3.787279, 1.093293, 7.0], [2.367049, 2.45991, 8.606471], [3.787279, 1.093293, 10.458476], [7.101148, 0.273323, 7.0], [5.680918, 1.63994, 8.606471], [7.101148, 0.273323, 10.458476], [4.26069, 10.112962, 7.0], [8.994787, 0.81997, 8.606471], [4.26069, 10.112962, 10.458476], [-4.734097, 9.292992, 7.0], [0.0, 0.0, 8.606471], [-4.734097, 9.292992, 10.458476], [5.439538, 1.946601, 17.633261], [0.308489, 7.279023, 15.837801], [5.439538, 1.946601, 14.04234], [-0.715721, 9.053008, 17.635125], [0.30849, 10.826992, 15.837801], [-0.715721, 9.053008, 14.040476], [2.360977, 3.724009, 17.633261], [-2.764142, 9.053007, 15.837801], [2.360977, 3.724009, 14.04234], [-3.79335, 10.828804, 17.633261], [3.387164, 1.946601, 15.837801], [-3.79335, 10.828804, 14.04234], [-0.71479, 5.499804, 17.633261], [0.308488, 0.172617, 15.837801], [-0.71479, 5.499804, 14.04234], [-0.715721, 1.946602, 17.635125], [0.308489, 3.720586, 15.837801], [-0.715721, 1.946602, 14.040476], [-3.79335, 7.277212, 17.633261], [9.544514, 1.946601, 15.837801], [-3.79335, 7.277212, 14.04234], [8.515305, 3.722398, 17.633261], [-2.767164, 5.499805, 15.837801], [8.515305, 3.722398, 14.04234], [5.439538, 9.053008, 17.633261], [6.462817, 3.72582, 15.837801], [5.439538, 9.053008, 14.04234], [5.438607, 5.499805, 17.635125], [6.462818, 7.273789, 15.837801], [5.438607, 5.499805, 14.040476], [8.515305, 0.170806, 17.633261], [3.390186, 5.499804, 15.837801], [8.515305, 0.170806, 14.04234], [2.360977, 7.275601, 17.633261], [3.387164, 9.053008, 15.837801], [2.360977, 7.275601, 14.04234]]}, "relaxed": {"symbols": ["Se", "Mo", "Te", "Se", "Mo", "Te", "Se", "Mo", "Te", "Se", "Mo", "Te", "Se", "Mo", "Te", "Se", "Mo", "Te", "Se", "Mo", "Te", "Se", "Mo", "Te", "Se", "Mo", "Te", "Se", "Mo", "Te", "Se", "Mo", "Te", "Se", "Mo", "Te", "Se", "Mo", "Te", "Te", "Mo", "Te", "Te", "Mo", "Te", "Te", "Mo", "Te", "Te", "W", "Te", "Te", "Mo", "Te", "Te", "Mo", "Te", "Te", "Mo", "Te", "Te", "W", "Te", "Te", "Mo", "Te", "Te", "Mo", "Te", "Te", "Mo", "Te", "Te", "W", "Te"], "cell": [[12.308656, 0.0, 0.0], [-6.154327, 10.659609, 0.0], [0.0, 0.0, 24.970499]], "positions": [[-1.420675, 8.47298, 7.000263], [-2.841339, 9.839822, 8.610473], [-1.422656, 8.470503, 10.464923], [1.893579, 7.653404, 7.000107], [0.471681, 9.020076, 8.608886], [1.890022, 7.655059, 10.462258], [5.207864, 6.833142, 7.001187], [3.787038, 8.200486, 8.609707], [5.206961, 6.83492, 10.46794], [8.520948, 6.013143, 7.00052], [7.101529, 7.379735, 8.610875], [8.522248, 6.009175, 10.467834], [-0.473306, 5.192934, 7.0], [-1.894009, 6.558784, 8.608489], [-0.471636, 5.191283, 10.460773], [2.840772, 4.372932, 7.000271], [1.420613, 5.74031, 8.607382], [2.843164, 4.376909, 10.464115], [6.154408, 3.553249, 7.00211], [4.735214, 4.920923, 8.610129], [6.155501, 3.553796, 10.471484], [9.467949, 2.732888, 7.001362], [8.048494, 4.098942, 8.610714], [9.469377, 2.730941, 10.46917], [0.473312, 1.912497, 7.000655], [-0.946147, 3.278506, 8.609021], [0.47648, 1.914124, 10.466664], [3.787206, 1.093556, 7.001381], [2.367763, 2.460575, 8.609834], [3.788133, 1.094634, 10.46978], [7.101194, 0.273637, 7.000712], [5.68055, 1.640454, 8.611017], [7.097703, 0.273593, 10.469799], [4.261297, 10.113058, 7.000823], [8.994152, 0.819284, 8.610743], [4.258592, 10.113745, 10.468905], [-4.734568, 9.293424, 7.00073], [9.8e-05, -0.000261, 8.611084], [-4.733884, 9.292157, 10.468974], [5.439602, 1.946492, 17.968054], [0.308861, 7.280123, 16.177331], [5.440964, 1.945961, 14.379116], [-0.715818, 9.052915, 17.970341], [6.463748, 0.167528, 16.176486], [-0.711606, 9.056057, 14.382499], [2.360848, 3.724036, 17.968181], [-2.763254, 9.053555, 16.175595], [2.359377, 3.720824, 14.385559], [2.360759, 0.168981, 17.968218], [3.387279, 1.945249, 16.175363], [2.361346, 0.169573, 14.381308], [-0.714672, 5.499843, 17.968648], [0.30803, 0.173103, 16.174998], [-0.716567, 5.501893, 14.389036], [-0.715604, 1.946573, 17.970363], [0.307299, 3.719705, 16.176885], [-0.719331, 1.947514, 14.380682], [-3.793483, 7.277374, 17.968208], [9.544556, 1.947432, 16.176037], [-3.793125, 7.279241, 14.38267], [8.515247, 3.722346, 17.968122], [-2.768609, 5.500411, 16.176847], [8.512677, 3.724079, 14.380602], [5.439662, 9.05304, 17.967967], [6.462007, 3.725931, 16.176233], [5.440438, 9.05194, 14.381316], [5.438472, 5.499878, 17.970499], [6.462188, 7.273032, 16.175192], [5.438708, 5.496168, 14.379372], [8.515308, 0.170824, 17.968262], [3.391048, 5.498405, 16.176889], [8.516861, 0.172105, 14.381043], [2.360988, 7.275477, 17.96835], [3.388025, 9.05339, 16.175326], [2.363666, 7.273196, 14.38754]]}}, "notes_on_the_results": {"known_limit": "The telluride alloy of Mo and W is in its prismatic form. Grown crystals with over about 8% of W are distorted semimetals instead (Rhodes et al., arXiv:1610.02480).", "warnings": ["One barrier is too near zero for this method to settle the type of alignment."]}, "run_times": ["r²SCAN+rVV10 relaxation of a free sheet in VASP, on 9×9 k-points (3 atoms): 276 s on 16 vCPUs (Intel Xeon).", "r²SCAN and HSE06 bands of a free sheet in VASP, on 18×18 k-points (3 atoms): 312 s on 16 vCPUs (Intel Xeon).", "r²SCAN bands of a free sheet with spin–orbit coupling in VASP, on 36×36 k-points (3 atoms): 416 s on 16 vCPUs (Intel Xeon).", "r²SCAN+rVV10 relaxation of a free sheet in VASP, on 5×5 k-points (12 atoms): 1,678 s on 16 vCPUs (AMD EPYC).", "r²SCAN and HSE06 bands of a free sheet in VASP, on 6×6 k-points (12 atoms): 240 s on 60 vCPUs (AMD EPYC).", "r²SCAN bands of a free sheet with spin–orbit coupling in VASP, on 6×6 k-points (12 atoms): 184 s on 60 vCPUs (Intel Xeon).", "r²SCAN+rVV10 search for the stack's spacing in VASP, on 2×2 k-points (75 atoms): 2,334 s on 60 vCPUs (Intel Xeon).", "r²SCAN+rVV10 relaxation of the stack in VASP, on 2×2 k-points (75 atoms): 1,043 s on 60 vCPUs (Intel Xeon).", "r²SCAN+rVV10 energy and dipole of the stack in VASP, on 2×2 k-points (75 atoms): 885 s on 60 vCPUs (AMD EPYC).", "r²SCAN+rVV10 energy and dipole of the stack's lower sheet in VASP, on 2×2 k-points (39 atoms): 421 s on 60 vCPUs (Intel Xeon).", "r²SCAN+rVV10 energy and dipole of the stack's upper sheet in VASP, on 2×2 k-points (36 atoms): 350 s on 60 vCPUs (Intel Xeon)."]}